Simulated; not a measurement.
{"formula": "HfCuGe2", "space_group": "P4/nmm", "property": "plasma frequency and Fermi velocity", "method": {"name": "r²SCAN", "program": "The DFT code and BoltzTraP2 26.3.1", "known_error": "In our tests on 28 metals, its plasma frequencies missed the measured ones by 13% in the median and were mostly too high, most of all in the magnets Fe and FeSn, at 1.7 and 2.6 times the measured."}, "notes": ["BoltzTraP2 interpolated the bands from 945 irreducible k-points. The sums over the Fermi surface are at 300 K, without spin–orbit coupling. The plasma frequency is Drude's, unscreened. All electrons are taken to have one mean free path λ, which isn't calculated. Correlations that make electrons heavier are left out."], "values": {"plasma_frequency_eV": 4.9, "rms_fermi_velocity_1e5_m_per_s": 6.32, "resistivity_times_mean_free_path_1e-16_ohm_m2": 13.9, "lowest_plasma_frequency_eV": 3.8, "highest_plasma_frequency_eV": 5.36, "resistivity_times_mean_free_path_along_best_axis_1e-16_ohm_m2": 11.9, "resistivity_times_mean_free_path_along_worst_axis_1e-16_ohm_m2": 20.8}, "structure": {"origin_choice": 2, "cell": {"a": 3.766, "c": 9.101}, "sites": [["Hf", "2c", 0.25, 0.25, 0.2627], ["Cu", "2a", 0.75, 0.25, 0], ["Ge", "2b", 0.75, 0.25, 0.5], ["Ge", "2c", 0.25, 0.25, 0.8256]], "relaxed_in": "r²SCAN", "starting_structure": "a calculated one from the Materials Project"}, "ground_state": {"method": "r²SCAN", "program": "dft", "energy_above_hull_meV_per_atom": 0, "magnetic_order": "none"}, "notes_on_the_results": {"notes": ["The plasma frequency is 5.36 eV in the ab plane and 3.80 along c, with a root mean square of 4.90.", "The resistivity times λ is 11.9 × 10⁻¹⁶ Ω m² in the ab plane and 20.8 along c, with a harmonic mean of 13.9."]}, "run_times": {"this_property": ["r²SCAN single point with band energies, 2 runs (8 atoms, 384 k-points): 22 s (bands at 72 k-points) and 31 s (bands at 164 k-points) on 4 vCPUs (AMD EPYC).", "r²SCAN single point with band energies, 5 runs (8 atoms, 384 k-points): from 10 s (bands at 360 k-points) to 23 s (bands at 945 k-points) on 16 vCPUs, summing to 75 s.", "BoltzTraP2, band interpolation and Boltzmann transport, 4 runs (8 atoms, 4 bands): from 5 s (72 irreducible k-points) to 9 s (945 irreducible k-points) on 4 vCPUs (AMD EPYC), summing to 28 s.", "Together these used 25 vCPU-minutes."]}}